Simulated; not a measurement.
{"formula": "Na2PrHoS4", "space_group": "P2/m", "property": "effective masses", "method": {"name": "r²SCAN without spin–orbit coupling or phonons, as the bare bands' conductivity masses, averaged over each edge's carriers at 300 K", "program": "Our DFT code and BoltzTraP2 26.3.1", "known_error": "We have no test with 4f electrons in the core, and in our tests against HSE06 with spin–orbit coupling, r²SCAN's mean masses were 8% off for the electrons of 12 semiconductors and 13% off for the holes of nine, which were mostly too light."}, "notes": ["A carrier's mass is the harmonic mean over directions.", "The distance to the next band is the least at one k-point, among the states within 0.1 eV of the edge.", "Real 4f levels, which are left out, can lie within the gap, and then take the place of a band edge.", "Coordinates of k are in the reciprocal axes of the conventional cell.", "The remaining notes are on the crystal's structure and ground state.", "Pr and Ho are calculated as trivalent, with their 4f electrons held in the core, so those moments and levels are left out. Their PAW files are pslibrary's, regenerated with an added f projector that was set by agreement with VASP.", "The gap in r²SCAN is usually too narrow, but the 4f levels that are left out, above all Pr's and Tb's, can really lie inside a wide gap, and make the real one narrower still."], "values": {"electron_mass_mₑ": 0.58, "electron_masses_by_direction_mₑ": {"along b": 0.49, "at 7° from a": 0.53, "at 7° from the normal to the ab plane": 0.81}, "electron_density_of_states_mass_mₑ": 0.91, "effective_density_of_conduction_states_at_300_K_per_cm3": 2.2e+19, "conduction_bottom_at": "zone-boundary point k = (0.5, 0.5, −0.5)", "distance_to_the_next_conduction_band_eV": 0.07, "hole_mass_mₑ": 1.3, "hole_masses_by_direction_mₑ": {"at 4° from the normal to the bc plane": 1.3, "along b": 1.3, "at 4° from c": 1.4}, "hole_density_of_states_mass_mₑ": 2.7, "effective_density_of_valence_states_at_300_K_per_cm3": 1.1e+20, "valence_top_at": "Γ", "distance_to_the_next_valence_band_eV": 0.0}, "structure": {"cell": {"a": 7.03, "b": 4.054, "c": 7.039, "beta": 109.44}, "sites": [["Na", "1a", 0, 0, 0], ["Na", "1e", 0.5, 0.5, 0], ["Pr", "1f", 0, 0.5, 0.5], ["Ho", "1g", 0.5, 0, 0.5], ["S", "2m", 0.2562, 0, 0.7345], ["S", "2n", 0.2673, 0.5, 0.2708]], "relaxed_in": "r²SCAN", "starting_structure": "a calculated one from the Alexandria database"}, "ground_state": {"method": "r²SCAN", "program": "our DFT code", "energy_above_hull_meV_per_atom": 11, "magnetic_order_without_4f_moments": "none"}, "notes_on_the_results": {"notes": ["The conduction band comes within 0.02 eV of its bottom at Γ too."]}, "run_times": {"this_property": ["Our DFT code, r²SCAN single point with band energies, 2 runs (8 atoms, 54 k-points): 9 s (bands at 14 k-points) and 15 s (bands at 78 k-points) on 4 vCPUs (Intel Xeon).", "Our DFT code, r²SCAN single point with band energies, 4 runs (8 atoms, 54 k-points): from 4 s (bands at 256 k-points) to 10 s (bands at 320 k-points) on 16 vCPUs, summing to 29 s.", "BoltzTraP2, band interpolation and Boltzmann transport (8 atoms, 5 bands, 604 irreducible k-points): 36 s on 4 vCPUs (AMD EPYC).", "Together these used 12 vCPU-minutes."]}}